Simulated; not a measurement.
{"material": "Nb₅Si₃ on AlN(000-1)", "family": "contacts to nitride semiconductors", "design": {"semiconductor": "AlN", "face": "(000-1)", "contact": "Nb5Si3"}, "name": "Nb₅Si₃ on AlN(000-1)", "semiconductor": "AlN", "semiconductor_face": "(000-1)", "contact": "Nb5Si3", "contact_structure": "relaxed from COD 1528784", "contact_space_group": "I4/mcm", "spin": "none, so any magnetic order is left out", "terminating_element": null, "segregated_element": null, "method": "Periodic cells of alternating semiconductor and contact, each with two interfaces and its own orientation of the contact, which takes the strain. The learned potential PET-MAD chose each cell's endings and arrangement. Our DFT code then relaxed all but the semiconductor's middle in r²SCAN (PAW, 480 eV). A barrier joins r²SCAN's Fermi level to the bulk's HSE06 band edges through the electrostatic potential in that middle, with spin–orbit coupling in the valence edge. It is the named face's, and the interface energy is the mean of that face's and the opposite one's. The interface energy is against the bulk semiconductor and the strained contact, whose strain energy is the learned potential's, at the chemical potentials given, which are in the middle of any range that is left free, and against the pure element for any added atoms. That with no reservoir has each cell at the potentials that favour it least, of those that the two crystals allow. A relaxation has settled once its forces are under 0.12 eV/Å and the next step promises under 0.03 eV, or once they are under 0.35 eV/Å and two steps have gained under 0.03 eV.", "check_against_measurements": {"summary": "This method failed its comparison with measurements on such contacts. Against published electron barriers of 13 contacts on GaN and AlN, it was 1.16 eV off (root mean square), though studies of n-type and p-type layers differ by more than that among themselves. Within one study, the difference between two contacts was 1.00 eV off, which is worse than the 0.42 eV of predicting none. AlGaN₂, BN, most compounds and interface energies are unchecked. That comparison came before the search was made to favour stoichiometric faces, and a rerun of most of its cases was still worse than predicting none. The calculated gaps of GaN and AlN are 3.15 and 5.61 eV, against a measured 3.43 (Liu et al., MRS Proceedings) and 6.02 (Physical Review B 82, 075208, 2010). So these values are this method's, and aren't known to be a real contact's.", "properties": {}}, "notes": ["with one cell, the barrier is that of the arrangement found, and another search could give a different one", "on this polar face the barrier is rough, as the potential's slope in the semiconductor's middle is followed in a straight line to the face", "every interface is clean and at 0 K; the search lets the outer 3 to 4 Å of each crystal mix, which for a reactive metal can take up most or all of the contact, as that may be only 11 Å thick", "the search is short and can miss the lowest arrangement, and the barriers have no image lowering or band bending", "the k-mesh is shifted to leave out the zone's centre, so states at a band's very edge aren't sampled; a negative barrier means that the Fermi level lies in the band, and its size is rough", "VASP supplied the band edges' small steps from the k-mesh to the true extrema, and the spin–orbit shift", "in choosing the cells, any more or less N than a stoichiometric face has was priced at whichever end of the semiconductor's range of chemical potentials favours it least", "the search could add or remove outer atoms, so the element that meets the contact needn't be the one that usually ends this face"], "electron_barrier_eV": 2.4, "hole_barrier_eV": 3.21, "hse06_band_gap_eV": 5.61, "interface_energy_J_per_m2": 2.73, "interface_energy_with_no_reservoir_J_per_m2": 2.99, "values_are": "means over the cells", "cells_without_a_result": 0, "barrier_standard_error_eV": 0.27, "barrier_standard_error_is": "from the 0.27 eV by which such a contact's cells usually scatter", "chemical_potentials_against_the_elements_eV": {"Al": -1.63, "N": -1.63, "Nb": -0.59, "Si": -0.98}, "cells": [{"contact_face": "(103)", "contact_strains_percent": [-5.7, -6.7], "area_angstrom2": 66.8, "formula": "Al72N72Nb38Si25", "electron_barrier_eV": 2.4, "hole_barrier_eV": 3.21, "interface_energy_J_per_m2": 2.73, "rough_electron_barrier_at_the_opposite_face_eV": 2.58, "k_mesh": [4, 4, 1], "largest_force_eV_per_angstrom": 0.067, "relaxation_settled": true, "thickest_mixed_layer_angstrom": 0.0, "contact_atoms": 63, "contact_atoms_over_3.6_angstrom_from_the_semiconductors": 45, "structure_from_the_learned_potential": {"lattice_angstrom": [[-3.106, 5.38, 0.0], [-7.765, -8.069, 0.0], [-3.177, -1.839, 37.285]], "species": ["Nb", "Nb", "Si", "Nb", "Si", "Nb", "Si", "Nb", "Nb", "Nb", "Si", "Nb", "Si", "Nb", "Nb", "Si", "Si", "Al", "Al", "Al", "Al", "Al", "Al", "Al", "Al", "N", "N", "N", "N", "N", "N", "N", "N", "Al", "Al", "Al", "Al", "Al", "Al", "Al", "Al", "N", "N", "N", "N", "N", "N", "N", "N", "Al", "Al", "Al", "Al", "Al", "Al", "Al", "Al", "N", "N", "N", "N", "N", "N", "N", "N", "Al", "Al", "Al", "Al", "Al", "Al", "Al", "Al", "N", "N", "N", "N", "N", "N", "N", "N", "Al", "Al", "Al", "Al", "Al", "Al", "Al", "Al", "N", "N", "N", "N", "N", "N", "N", "N", "Al", "Al", "Al", "Al", "Al", "Al", "Al", "Al", "N", "N", "N", "N", "N", "N", "N", "N", "Al", "Al", "Al", "Al", "Al", "Al", "Al", "Al", "N", "N", "N", "N", "N", "N", "N", "N", "Al", "Al", "Al", "Al", "Al", "Al", "Al", "Al", "N", "N", "N", "N", "N", "N", "N", "N", "Al", "Al", "Al", "Al", "Al", "Al", "Al", "Al", "N", "N", "N", "N", "N", "N", "N", "N", "Si", "Si", "Nb", "Si", "Nb", "Nb", "Nb", "Nb", "Si", "Nb", "Nb", "Si", "Si", "Nb", "Nb", "Nb", "Si", "Nb", "Si", "Nb", "Si", "Nb", "Nb", "Nb", "Si", "Nb", "Si", "Nb", "Si", "Nb", "Nb", "Nb", "Si", "Nb", "Si", "Nb", "Si", "Nb", "Nb", "Nb", "Si", "Nb", "Si", "Nb", "Si", "Nb"], "cartesian_positions_angstrom": [[-2.316, -1.066, -15.469], [-4.154, -3.268, -15.131], [-2.887, 1.285, -15.033], [-8.911, -2.48, -14.73], [-7.43, -0.434, -14.693], [-4.891, -0.232, -14.649], [-3.322, 4.585, -13.981], [-6.616, -4.689, -14.019], [-1.558, 2.854, -13.63], [-4.475, 2.451, -13.364], [-3.642, -1.878, -12.937], [-6.258, -1.998, -12.827], [-7.441, -6.832, -12.857], [-2.18, 0.314, -12.756], [-7.141, 0.97, -12.514], [-8.37, -3.322, -12.39], [-4.7, 0.225, -12.127], [-9.339, -5.308, -10.494], [-6.24, -5.386, -10.379], [-4.686, 2.681, -10.346], [-7.745, -8.026, -10.33], [-4.632, -2.649, -10.301], [-7.759, -2.701, -10.12], [-3.154, -0.009, -10.073], [-6.153, -0.04, -10.068], [-4.654, -4.49, -9.79], [-3.116, 3.617, -9.761], [-1.566, 0.938, -9.781], [-7.765, -4.532, -9.679], [-9.316, -1.757, -9.661], [-3.097, -1.814, -9.613], [-6.183, -1.836, -9.609], [-4.661, 0.951, -9.507], [-3.107, 3.594, -7.806], [-4.669, -4.483, -7.756], [-1.55, 0.916, -7.783], [-7.774, -4.513, -7.767], [-9.328, -1.78, -7.745], [-3.092, -1.808, -7.71], [-6.201, -1.819, -7.684], [-4.652, 0.926, -7.642], [-0.009, 0.007, -7.211], [-1.568, 2.691, -7.198], [-6.228, -0.008, -7.178], [-7.776, -2.706, -7.196], [-6.206, -5.372, -7.182], [-3.086, -0.0, -7.177], [-4.648, -2.712, -7.159], [-4.638, 2.719, -7.138], [-7.774, -2.7, -5.269], [-6.22, -0.003, -5.251], [-4.646, 2.705, -5.244], [-6.213, -5.379, -5.263], [-4.653, -2.699, -5.246], [-3.093, 0.0, -5.258], [-9.323, -5.378, -5.276], [-0.003, 0.001, -5.281], [-9.32, -1.795, -4.7], [-4.661, -4.488, -4.682], [-3.106, -1.792, -4.684], [-7.768, -4.487, -4.694], [-6.216, -1.801, -4.698], [-4.659, 0.895, -4.7], [-3.097, 3.596, -4.683], [-1.549, 0.9, -4.691], [-9.318, -1.793, -2.781], [-4.659, -4.483, -2.781], [-3.106, -1.793, -2.781], [-7.765, -4.483, -2.781], [-6.212, -1.793, -2.781], [-4.659, 0.897, -2.781], [-3.106, 3.586, -2.781], [-1.553, 0.897, -2.781], [-7.765, -2.69, -2.193], [-6.212, 0.0, -2.193], [-4.659, 2.69, -2.193], [-6.212, -5.38, -2.193], [-4.659, -2.69, -2.193], [-3.106, 0.0, -2.193], [-9.318, -5.38, -2.193], [0.0, 0.0, -2.193], [-7.765, -2.69, -0.294], [-6.212, 0.0, -0.294], [-4.659, 2.69, -0.294], [-6.212, -5.38, -0.294], [-4.659, -2.69, -0.294], [-3.106, 0.0, -0.294], [-9.318, -5.38, -0.294], [0.0, 0.0, -0.294], [-9.318, -1.793, 0.294], [-4.659, -4.483, 0.294], [-3.106, -1.793, 0.294], [-7.765, -4.483, 0.294], [-6.212, -1.793, 0.294], [-4.659, 0.897, 0.294], [-3.106, 3.586, 0.294], [-1.553, 0.897, 0.294], [-9.318, -1.793, 2.193], [-4.659, -4.483, 2.193], [-3.106, -1.793, 2.193], [-7.765, -4.483, 2.193], [-6.212, -1.793, 2.193], [-4.659, 0.897, 2.193], [-3.106, 3.586, 2.193], [-1.553, 0.897, 2.193], [-7.765, -2.69, 2.781], [-6.212, 0.0, 2.781], [-4.659, 2.69, 2.781], [-6.212, -5.38, 2.781], [-4.659, -2.69, 2.781], [-3.106, 0.0, 2.781], [-9.318, -5.38, 2.781], [0.0, 0.0, 2.781], [-7.768, -2.692, 4.681], [-6.215, 0.001, 4.669], [-4.649, 2.694, 4.667], [-6.216, -5.383, 4.67], [-4.66, -2.688, 4.667], [-3.098, 0.0, 4.67], [-9.316, -5.381, 4.676], [0.001, 0.0, 4.678], [-9.324, -1.792, 5.297], [-4.669, -4.482, 5.269], [-3.1, -1.797, 5.27], [-7.765, -4.49, 5.291], [-6.213, -1.793, 5.275], [-4.654, 0.899, 5.258], [-3.098, 3.588, 5.295], [-1.55, 0.898, 5.297], [-4.653, 0.906, 7.127], [-3.092, -1.804, 7.146], [-4.681, -4.475, 7.147], [-6.217, -1.79, 7.157], [-7.766, -4.503, 7.18], [-3.085, 3.59, 7.189], [-9.338, -1.794, 7.192], [-1.544, 0.905, 7.192], [-6.217, 0.025, 7.716], [-3.115, -0.009, 7.752], [-7.774, -2.703, 7.76], [-4.652, -2.681, 7.764], [-4.64, 2.683, 7.777], [-6.208, -5.382, 7.83], [-0.013, -0.006, 7.836], [-9.307, -5.38, 7.843], [-6.244, 0.071, 9.558], [-3.105, -0.011, 9.598], [-7.784, -2.74, 9.611], [-4.662, -2.677, 9.634], [-4.563, 2.688, 9.653], [-6.203, -5.36, 9.735], [-0.066, -0.05, 9.748], [-9.316, -5.364, 9.765], [-6.237, -1.74, 10.115], [-3.039, -1.814, 10.218], [-4.663, 0.884, 10.242], [-9.342, -1.822, 10.273], [-1.621, 0.887, 10.315], [-4.65, -4.432, 10.305], [-7.737, -4.475, 10.365], [-3.094, 3.565, 10.381], [-2.801, -1.776, 12.001], [-5.139, 0.713, 12.026], [-6.819, -1.361, 12.048], [-9.366, -2.248, 12.064], [-2.419, 0.974, 12.295], [-7.661, -4.188, 12.505], [-4.514, -3.777, 12.533], [-2.585, 3.653, 13.11], [-5.793, -5.749, 13.308], [-4.287, -0.947, 13.811], [-7.988, -6.767, 13.945], [-1.712, -0.744, 14.057], [-6.265, -2.602, 14.134], [-4.97, 2.106, 14.209], [-6.825, -0.163, 14.767], [-8.578, -2.291, 15.1], [-4.237, -3.153, 15.144], [-2.5, 1.221, 15.557], [-8.786, -4.802, 15.498], [-6.243, -4.613, 15.661], [-4.751, 0.214, 16.066], [-3.268, 4.37, 16.087], [-2.99, -1.462, 16.472], [-5.758, -1.95, 16.875], [-4.35, 2.272, 16.943], [-7.505, -6.442, 17.259], [-8.052, -0.835, 17.341], [-6.59, 1.27, 17.479], [-1.721, 0.167, 17.823], [-8.242, -3.377, 17.802], [-2.279, 2.52, 18.259], [-4.068, 0.357, 18.7], [-10.589, -3.195, 18.693], [-5.716, -4.286, 19.028], [-4.246, -2.182, 19.174], [-4.803, 3.418, 19.26], [-7.973, -5.277, 19.554], [-6.531, -1.07, 19.622], [-9.321, -1.547, 20.007], [-1.258, 0.689, 20.423], [-7.547, -3.21, 20.411], [-6.075, 1.593, 20.883], [-3.53, 1.784, 20.992], [-9.809, -4.2, 20.982], [-8.06, 0.125, 21.347], [-3.701, -0.754, 21.464]]}, "structure_relaxed_in_r2scan": {"lattice_angstrom": [[-3.106, 5.38, 0.0], [-7.765, -8.069, 0.0], [-3.118, -1.811, 37.354]], "species": ["Nb", "Nb", "Si", "Nb", "Si", "Nb", "Si", "Nb", "Nb", "Nb", "Si", "Nb", "Si", "Nb", "Nb", "Si", "Si", "Al", "Al", "Al", "Al", "Al", "Al", "Al", "Al", "N", "N", "N", "N", "N", "N", "N", "N", "Al", "Al", "Al", "Al", "Al", "Al", "Al", "Al", "N", "N", "N", "N", "N", "N", "N", "N", "Al", "Al", "Al", "Al", "Al", "Al", "Al", "Al", "N", "N", "N", "N", "N", "N", "N", "N", "Al", "Al", "Al", "Al", "Al", "Al", "Al", "Al", "N", "N", "N", "N", "N", "N", "N", "N", "Al", "Al", "Al", "Al", "Al", "Al", "Al", "Al", "N", "N", "N", "N", "N", "N", "N", "N", "Al", "Al", "Al", "Al", "Al", "Al", "Al", "Al", "N", "N", "N", "N", "N", "N", "N", "N", "Al", "Al", "Al", "Al", "Al", "Al", "Al", "Al", "N", "N", "N", "N", "N", "N", "N", "N", "Al", "Al", "Al", "Al", "Al", "Al", "Al", "Al", "N", "N", "N", "N", "N", "N", "N", "N", "Al", "Al", "Al", "Al", "Al", "Al", "Al", "Al", "N", "N", "N", "N", "N", "N", "N", "N", "Si", "Si", "Nb", "Si", "Nb", "Nb", "Nb", "Nb", "Si", "Nb", "Nb", "Si", "Si", "Nb", "Nb", "Nb", "Si", "Nb", "Si", "Nb", "Si", "Nb", "Nb", "Nb", "Si", "Nb", "Si", "Nb", "Si", "Nb", "Nb", "Nb", "Si", "Nb", "Si", "Nb", "Si", "Nb", "Nb", "Nb", "Si", "Nb", "Si", "Nb", "Si", "Nb"], "cartesian_positions_angstrom": [[-2.357, -1.094, -15.536], [-4.189, -3.322, -15.164], [-2.908, 1.27, -15.082], [-8.966, -2.539, -14.846], [-7.477, -0.494, -14.723], [-4.933, -0.262, -14.714], [-3.355, 4.559, -14.016], [-6.67, -4.704, -14.073], [-1.56, 2.839, -13.68], [-4.523, 2.424, -13.38], [-3.659, -1.898, -12.972], [-6.249, -2.073, -12.946], [-7.443, -6.873, -12.81], [-2.226, 0.267, -12.852], [-7.173, 0.95, -12.61], [-8.431, -3.268, -12.468], [-4.732, 0.158, -12.184], [-9.355, -5.342, -10.504], [-6.233, -5.377, -10.392], [-4.679, 2.697, -10.359], [-7.756, -8.023, -10.339], [-4.653, -2.662, -10.291], [-7.768, -2.697, -10.193], [-3.136, 0.005, -10.134], [-6.16, -0.034, -10.102], [-4.652, -4.492, -9.742], [-3.116, 3.621, -9.747], [-1.557, 0.935, -9.716], [-7.769, -4.522, -9.699], [-9.314, -1.758, -9.665], [-3.113, -1.805, -9.627], [-6.202, -1.826, -9.606], [-4.658, 0.945, -9.536], [-3.102, 3.598, -7.826], [-4.668, -4.486, -7.773], [-1.547, 0.917, -7.793], [-7.774, -4.508, -7.803], [-9.324, -1.78, -7.773], [-3.094, -1.802, -7.742], [-6.208, -1.815, -7.711], [-4.649, 0.923, -7.68], [-0.002, 0.008, -7.194], [-1.563, 2.697, -7.186], [-6.222, -0.004, -7.168], [-7.776, -2.706, -7.186], [-6.21, -5.371, -7.177], [-3.09, 0.001, -7.165], [-4.649, -2.706, -7.159], [-4.64, 2.717, -7.144], [-7.774, -2.699, -5.279], [-6.219, -0.001, -5.262], [-4.647, 2.705, -5.259], [-6.215, -5.378, -5.275], [-4.654, -2.696, -5.26], [-3.094, 0.002, -5.267], [-9.321, -5.376, -5.284], [-0.001, 0.002, -5.288], [-9.319, -1.793, -4.687], [-4.661, -4.486, -4.674], [-3.106, -1.792, -4.676], [-7.767, -4.486, -4.682], [-6.215, -1.798, -4.687], [-4.659, 0.898, -4.687], [-3.099, 3.595, -4.674], [-1.549, 0.901, -4.681], [-9.318, -1.793, -2.781], [-4.659, -4.483, -2.781], [-3.106, -1.793, -2.781], [-7.765, -4.483, -2.781], [-6.212, -1.793, -2.781], [-4.659, 0.897, -2.781], [-3.106, 3.586, -2.781], [-1.553, 0.897, -2.781], [-7.765, -2.69, -2.193], [-6.212, 0.0, -2.193], [-4.659, 2.69, -2.193], [-6.212, -5.38, -2.193], [-4.659, -2.69, -2.193], [-3.106, 0.0, -2.193], [-9.318, -5.38, -2.193], [0.0, 0.0, -2.193], [-7.765, -2.69, -0.294], [-6.212, 0.0, -0.294], [-4.659, 2.69, -0.294], [-6.212, -5.38, -0.294], [-4.659, -2.69, -0.294], [-3.106, 0.0, -0.294], [-9.318, -5.38, -0.294], [0.0, 0.0, -0.294], [-9.318, -1.793, 0.294], [-4.659, -4.483, 0.294], [-3.106, -1.793, 0.294], [-7.765, -4.483, 0.294], [-6.212, -1.793, 0.294], [-4.659, 0.897, 0.294], [-3.106, 3.586, 0.294], [-1.553, 0.897, 0.294], [-9.318, -1.793, 2.193], [-4.659, -4.483, 2.193], [-3.106, -1.793, 2.193], [-7.765, -4.483, 2.193], [-6.212, -1.793, 2.193], [-4.659, 0.897, 2.193], [-3.106, 3.586, 2.193], [-1.553, 0.897, 2.193], [-7.765, -2.69, 2.781], [-6.212, 0.0, 2.781], [-4.659, 2.69, 2.781], [-6.212, -5.38, 2.781], [-4.659, -2.69, 2.781], [-3.106, 0.0, 2.781], [-9.318, -5.38, 2.781], [0.0, 0.0, 2.781], [-7.771, -2.691, 4.689], [-6.221, 0.002, 4.68], [-4.653, 2.694, 4.676], [-6.218, -5.382, 4.68], [-4.666, -2.687, 4.677], [-3.103, 0.001, 4.676], [-9.318, -5.379, 4.683], [-0.001, 0.001, 4.686], [-9.325, -1.791, 5.286], [-4.672, -4.479, 5.266], [-3.106, -1.795, 5.258], [-7.767, -4.488, 5.279], [-6.219, -1.792, 5.271], [-4.66, 0.898, 5.25], [-3.102, 3.588, 5.282], [-1.555, 0.898, 5.279], [-4.664, 0.902, 7.134], [-3.099, -1.801, 7.147], [-4.685, -4.47, 7.164], [-6.225, -1.786, 7.172], [-7.766, -4.5, 7.183], [-3.09, 3.59, 7.192], [-9.339, -1.793, 7.196], [-1.549, 0.905, 7.186], [-6.225, 0.025, 7.71], [-3.119, -0.006, 7.732], [-7.779, -2.702, 7.75], [-4.655, -2.669, 7.749], [-4.651, 2.682, 7.746], [-6.211, -5.381, 7.806], [-0.019, -0.002, 7.797], [-9.308, -5.381, 7.802], [-6.265, 0.073, 9.583], [-3.111, -0.007, 9.6], [-7.794, -2.741, 9.633], [-4.679, -2.663, 9.649], [-4.57, 2.684, 9.64], [-6.205, -5.36, 9.744], [-0.073, -0.042, 9.73], [-9.311, -5.357, 9.749], [-6.255, -1.74, 10.108], [-3.036, -1.808, 10.213], [-4.671, 0.882, 10.202], [-9.359, -1.825, 10.245], [-1.626, 0.893, 10.273], [-4.662, -4.413, 10.254], [-7.74, -4.483, 10.337], [-3.093, 3.566, 10.296], [-2.783, -1.728, 12.0], [-5.075, 0.681, 12.0], [-6.783, -1.387, 12.08], [-9.319, -2.27, 12.027], [-2.353, 0.99, 12.286], [-7.632, -4.233, 12.512], [-4.479, -3.81, 12.551], [-2.524, 3.654, 13.2], [-5.752, -5.795, 13.278], [-4.264, -0.956, 13.821], [-7.956, -6.778, 13.946], [-1.716, -0.753, 14.057], [-6.242, -2.629, 14.144], [-4.938, 2.11, 14.149], [-6.802, -0.186, 14.778], [-8.567, -2.314, 15.11], [-4.189, -3.163, 15.134], [-2.48, 1.196, 15.557], [-8.745, -4.828, 15.501], [-6.2, -4.639, 15.655], [-4.734, 0.202, 16.065], [-3.24, 4.363, 16.073], [-2.966, -1.465, 16.485], [-5.741, -1.976, 16.878], [-4.326, 2.266, 16.933], [-7.48, -6.44, 17.292], [-8.029, -0.852, 17.341], [-6.578, 1.262, 17.48], [-1.704, 0.165, 17.831], [-8.206, -3.388, 17.799], [-2.254, 2.52, 18.254], [-4.062, 0.348, 18.714], [-10.565, -3.199, 18.703], [-5.684, -4.307, 19.033], [-4.23, -2.196, 19.18], [-4.792, 3.403, 19.236], [-7.959, -5.295, 19.574], [-6.506, -1.056, 19.611], [-9.294, -1.553, 20.024], [-1.24, 0.664, 20.466], [-7.517, -3.215, 20.411], [-6.056, 1.595, 20.898], [-3.508, 1.781, 20.982], [-9.801, -4.201, 20.992], [-8.041, 0.125, 21.368], [-3.669, -0.753, 21.44]]}}], "notes_on_the_results": {"notes": ["the search could add or remove atoms at the chemical potentials given, as if from a reservoir, and the interface energy includes what that gained; had the two crystals been their only source, with pure elements left over, the same cells would give 2.99 J/m², or less if those elements reacted in turn"]}, "run_times": ["structure search with the learned potential PET-MAD (207 atoms): 1,090 s on 16 vCPUs (AMD EPYC).", "r²SCAN relaxation in our DFT code (207 atoms): 560 s on 16 vCPUs (Intel Xeon).", "r²SCAN single point in our DFT code (207 atoms): 1,288 s on 16 vCPUs (Intel Xeon)."]}